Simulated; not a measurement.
{"formula": "Y6GaSe4", "space_group": "Cmcm", "property": "band gap", "method": {"name": "HSE06, without phonons or spin–orbit coupling", "program": "dft", "known_error": "In our tests HSE06 left no gap in two magnets that are measured to have one of about 1 eV or more."}, "notes": ["The calculation keeps the crystal's symmetry, so it could miss a gap that needs orbitals or charges to order, or atoms to pair."], "caution": "The crystal's structure or ground state is in some doubt; see the notes after the results.", "structure": {"cell": {"a": 3.996, "b": 13.305, "c": 20.57}, "sites": [["Y", "4a", 0, 0, 0], ["Y", "4c", 0, 0.1646, 0.25], ["Y", "8f", 0, 0.2678, 0.5972], ["Y", "8f", 0, 0.4441, 0.1671], ["Ga", "4c", 0, 0.8269, 0.25], ["Se", "8f", 0, 0.0846, 0.1241], ["Se", "8f", 0, 0.3578, 0.037]], "relaxed_in": "r²SCAN+rVV10", "starting_structure": "a calculated one from the Alexandria database"}, "values": {"band_gap_eV": 0.0}, "ground_state": {"method": "r²SCAN+rVV10", "program": "dft", "energy_above_hull_meV_per_atom": 42, "band_gap_eV": 0.0, "magnetic_order": "ferromagnetic", "kind_of_order_is_decided_in_this_method": false}, "notes_on_the_results": {"notes": ["Neither spin has a gap at the Fermi level in HSE06.", "The remaining notes are on the crystal's structure and ground state.", "The magnetic order is undecided, since the lowest states are too close to rank with confidence. DFT often gives a metal weak moments that the real one lacks, so this one's may not be real."]}, "run_times": {"this_property": ["HSE06 single point with band energies (22 atoms, 20 k-points, bands at 12 k-points, spin-polarised): 2.2 min on 32 vCPUs (AMD EPYC)."]}}